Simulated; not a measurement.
{"material": "amorphous Zr₇₉Al₂₁ oxide", "family": "amorphous high-κ oxides", "design": {"base": "Zr", "second": "Al", "second_percent": 21, "third": null, "third_percent": 0, "fourth": null, "fourth_percent": 0, "nitrogen": 0}, "nominal_atomic_percent": {"Al": 7.25, "O": 65.46, "Zr": 27.29}, "method": "The learned potential PET-MAD-S 1.6 cooled 6 melts of about 100 atoms (starting temperature 3400 to 4000 K) at 75 to 87 K/ps, with its pressure corrected to DFT's, to 45% of their starting temperature, and then to 300 K in a few ps. r²SCAN+rVV10 then relaxed each glass's atoms and volume at 0 K. Springs kept the hot anions from pairing. So fast a quench leaves more disorder than a real glass has, and the composition may really crystallise or unmix. VASP then calculated the cells in r²SCAN+rVV10 at one k-point, without spin. A cell counts as relaxed if no force is over 0.15 eV/Å. A learned potential proposes how the ions follow a strain or a field, and directions in which it slides are pinned. That can leave one cell's modulus a fifth too high. The moduli are Voigt's averages, an upper bound. Neighbours are counted within 1.32 times the cation's usual distance to its three nearest anions, and their means are over the cations. The mean bond length averages each kind of bond's median. The formation energy is from the elements' crystals and molecules, whose runs had their own cutoff and k-meshes, with no correction. The electrons' responses are plain r²SCAN's. The spectrum is of independent electrons on a finer mesh, with the empty bands raised by HSE06's shift. Tauc's line is fitted where α is 30,000 to 200,000 per cm, and no gap is given where it ends well below the cells' lowest transitions. The index is at 633 nm, from ε∞ in a finite field, with that spectrum's dispersion.", "check_against_measurements": {"summary": "Against measurements on dense films and bulk glasses of oxides and oxynitrides, this method's mean error, and its root-mean-square error in a change, were: density 1% low and 5% (45 cases); Young's modulus 18% low and 21% (29 cases); index 1% high and 3% (34 cases); dielectric constant κ 3% low and 37% (76 cases); Tauc gap 13% low and 23% (31 cases, and 1 with no value). Over amorphous materials of all sorts, they were 1% high and 2% for 50 bond lengths, and 1% high and 13% for 53 coordination numbers. No formation energy or thermal conductivity was compared.", "properties": {"density": {"bar": "met", "least_change_taken_as_resolved": "12%"}, "Young's modulus": {"bar": "missed, with an error in a change of 21% (23% among films), against a bar of 11% and 64% for predicting no change", "least_change_taken_as_resolved": "26%"}, "refractive index": {"bar": "missed, with an error in a change of 4.1% among films, against a bar of 3.5% and 19% for predicting no change", "least_change_taken_as_resolved": "7%"}, "dielectric constant κ": {"bar": "missed, with an error in a change of 37% (45% among films), against a bar of 15% and 90% for predicting no change", "least_change_taken_as_resolved": "57%"}, "Tauc gap": {"bar": "missed, with an error in a change of 23%, against a bar of 9% and 39% for predicting no change", "least_change_taken_as_resolved": "26%"}, "mean bond length": {"bar": "missed, with an error in a change of 2.7% among films, against a bar of 2% and 22% for predicting no change", "least_change_taken_as_resolved": "4%"}, "mean coordination number": {"bar": "missed, with an error in a change of 13% (15% among films), against a bar of 10% and 69% for predicting no change", "least_change_taken_as_resolved": "17%"}}}, "known_limit": "In the comparison with measurements, five of nine films with much La or Zr had a calculated κ of 1.6 to 1.8 times the measured one, though two of LaLuO₃ had a third too little. So a rise in κ that comes from adding either may not be real.", "density_g_per_cm3": {"mean": 5.104, "standard_error": 0.074, "cells": 6}, "youngs_modulus_gpa": {"mean": 149.744, "standard_error": 5.765, "cells": 6}, "refractive_index": {"mean": 2.11, "standard_error": 0.02, "cells": 4}, "static_dielectric_constant": {"mean": 21.401, "standard_error": 1.611, "cells": 4}, "tauc_gap_ev": {"mean": 5.227, "standard_error": 0.068, "cells": 4}, "mean_coordination": {"mean": 6.077, "standard_error": 0.074, "cells": 6}, "mean_bond_length_angstrom": {"mean": 2.076, "standard_error": 0.006, "cells": 6}, "formation_energy_ev_per_atom": {"mean": -3.573, "standard_error": 0.009, "cells": 6}, "reuss_lower_bound_on_youngs_modulus_gpa": 141.946, "neighbours": {"Al": {"O": {"number": 4.614, "median_distance_angstrom": 1.804}}, "O": {"Al": {"number": 0.518, "median_distance_angstrom": 1.804}, "Zr": {"number": 2.691, "median_distance_angstrom": 2.129}}, "Zr": {"O": {"number": 6.472, "median_distance_angstrom": 2.129}}}, "spectrum": {"note": "Near and below the gap it includes the defect states that so fast a quench leaves.", "photon_energy_ev": [4.2, 4.7, 5.2, 5.7, 6.2, 6.7, 7.2, 7.7, 8.2], "epsilon_2": [0.0, 0.0, 0.038, 0.421, 1.637, 3.347, 4.667, 5.265, 5.342]}, "notes_on_the_results": {"remarks": ["HSE06's highest filled and lowest empty levels at Γ, which may be a defect's, lie 5.03, 5.05, 5.38, 4.99 eV apart in the cells. It puts the six levels on each side of the gap 1.15 eV further apart, on average, than r²SCAN does.", "Tauc's line is fitted to the cells' mean r²SCAN spectrum of independent electrons, raised by that much, where α is 30,000 to 200,000 cm⁻¹. α first reaches 10,000 cm⁻¹ at 5.40 eV and 100,000 cm⁻¹ at 5.95 eV.", "The cells' own indices are 2.085, 2.130, 2.068, 2.156, and those cells' mean density is 5.125 g/cm³."]}, "run_times": ["melt and quench on the learned potential PET-MAD-S 1.6 (with VASP's single points, to correct its pressure), 6 runs (96 to 104 atoms): 3,431 to 15,597 s each on 4 vCPUs (AMD EPYC, Intel Xeon).", "r²SCAN+rVV10 relaxation in VASP, 6 runs (96 to 104 atoms): 263 to 486 s each on 16 vCPUs (AMD EPYC, Intel Xeon).", "r²SCAN response to a field in VASP, 4 runs (96 to 101 atoms): 927 to 1,579 s each on 16 vCPUs (AMD EPYC, Intel Xeon).", "r²SCAN+rVV10 force constants in VASP, 4 runs (96 to 101 atoms): 457 to 613 s each on 16 vCPUs (AMD EPYC).", "r²SCAN+rVV10 elastic constants in VASP, 6 runs (96 to 104 atoms): 596 to 1,074 s each on 16 vCPUs (AMD EPYC, Intel Xeon).", "HSE06 levels in VASP, 4 runs (96 to 101 atoms): 163 to 241 s each on 16 vCPUs (AMD EPYC, Intel Xeon).", "r²SCAN optical spectrum in VASP, 4 runs (96 to 101 atoms): 578 to 781 s each on 16 vCPUs (AMD EPYC, Intel Xeon)."]}